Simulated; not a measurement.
{"formula": "Ba6Sb2PS", "space_group": "P2_1/c", "property": "band gap", "method": {"name": "HSE06, without phonons or spin–orbit coupling", "program": "dft", "known_error": "In our tests HSE06 left no gap in two magnets that are measured to have one of about 1 eV or more."}, "notes": ["The calculation keeps the crystal's symmetry, so it could miss a gap that needs orbitals or charges to order, or atoms to pair."], "caution": "The crystal's structure or ground state is in some doubt; see the notes after the results.", "values": {"band_gap_eV": 0.0}, "structure": {"cell": {"a": 7.86, "b": 9.018, "c": 13.994, "beta": 123.88}, "sites": [["Ba", "4e", 0.1229, 0.0462, 0.2499], ["Ba", "4e", 0.2377, 0.6927, 0.0614], ["Ba", "4e", 0.3866, 0.1873, 0.0636], ["Sb", "4e", 0.2939, 0.097, 0.7483], ["P", "2a", 0, 0, 0], ["S", "2d", 0.5, 0, 0.5]], "relaxed_in": "r²SCAN+rVV10", "starting_structure": "a calculated one from the Alexandria database"}, "ground_state": {"method": "r²SCAN+rVV10", "program": "dft", "energy_above_hull_meV_per_atom": 68, "band_gap_eV": 0.0, "band_gap_with_spin_orbit_eV": 0.0, "magnetic_order": "ferromagnetic", "kind_of_order_is_decided_in_this_method": false}, "notes_on_the_results": {"notes": ["It isn't counted as a half-metal in HSE06: the minority spin has a gap of 1.62 eV, but the Fermi level lies at or beyond its upper edge.", "The remaining notes are on the crystal's structure and ground state.", "DFT often gives a metal weak moments that the real one lacks, so this one's may not be real."]}, "run_times": {"this_property": ["HSE06 single point with band energies (20 atoms, 12 k-points, bands at 12 k-points, spin-polarised): 91 s on 32 vCPUs (Intel Xeon)."]}}